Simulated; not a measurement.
{"formula": "HfS2", "space_group": "P-3m1", "property": "a dopant's or impurity's charge states, levels and formation energy", "of": {"defect": "Ba on Hf's site"}, "series": ["Guests on Hf's site in HfS2 (P-3m1)", "Ba on Hf's site in different crystals"], "results": {"r²SCAN+rVV10": {"method": {"name": "r²SCAN+rVV10 supercell at one k-point, searched from several starting structures in PBEsol, corrected for its size, and set against HSE06's band edges, with the energies of the states that are stable or nearly so from a larger supercell of 108 atoms at four k-points", "program": "VASP 6.6.1 for the supercells and the alignment of the band edges, and our DFT code for the host's permittivities, gap in HSE06 and competing phases, with our own scripts for the search, the relaxations and the size correction", "known_error": "As it's run here, against 16 measured levels of s and p elements on a site (12 in Si or Ge), this method was 0.09 eV off on average, or 7% of the gap (34% at worst), where guessing mid-gap is 31% off. That passed our mark. It gave no value for 2 more. The tests of the method as it's run here weren't blind: the calculation, and our rules for which values count, were refined after results on those cases had been seen, though nothing was fitted to them. Formation energies were checked only for 8 interstitial 3d metals in Si, and were 0.43 eV (16%) from measured ones on average, and mostly too low.", "formation_energies": "They are VASP's, all lowered by 0.11 eV, which is our DFT code's difference from it on single points at a charge of −2, each with its own elements. That is because VASP's PAW files here are lighter."}, "values": {"host_band_gap_in_HSE06_eV": 1.85, "stable_charges": null, "transition_levels": [{"charges": "+2/0", "above_valence_band_eV": 0.27, "below_conduction_band_eV": 1.58}, {"charges": "0/-1", "above_valence_band_eV": null, "below_conduction_band_eV": null}, {"charges": "-1/-2", "above_valence_band_eV": null, "below_conduction_band_eV": null}], "formation_energy_with_fermi_level_at_valence_band_top_eV": {"+2": 2.98, "+1": 3.62, "0": 3.53, "-1": null, "-2": null}, "formation_energy_with_fermi_level_in_mid_gap_eV": null, "growth_for_these_energies": {"favours_the_defect": "most", "chemical_potentials_from_elements_at_0_K_eV": {"Ba": -5.23, "Hf": -5.1}, "in_equilibrium_with": ["solid HfS₃ from the Materials Project", "solid BaHfS₃ from the Materials Project"]}, "unpaired_electrons": {"+2": 0, "0": 0, "-1": 1, "-2": 0}}, "bader_charges": {"method": "Bader's partition of r²SCAN+rVV10's density in our DFT code, on VASP's structures and spins, in units of e. They are usually much smaller than formal charges.", "by_the_cell's_charge": {"+2": {"guest": 1.54, "atom_that_it_replaces": 2.25, "nearest_neighbours": [{"element": "S", "count": 8, "mean_charge": -1.0, "in_the_perfect_crystal": -1.12}]}, "0": {"guest": 1.47, "atom_that_it_replaces": 2.25, "nearest_neighbours": [{"element": "S", "count": 6, "mean_charge": -1.07, "in_the_perfect_crystal": -1.12}]}, "−1": {"guest": 1.41, "atom_that_it_replaces": 2.25, "nearest_neighbours": [{"element": "S", "count": 5, "mean_charge": -1.06, "in_the_perfect_crystal": -1.12}]}, "−2": {"guest": 1.37, "atom_that_it_replaces": 2.25, "nearest_neighbours": [{"element": "S", "count": 6, "mean_charge": -1.12, "in_the_perfect_crystal": -1.12}]}}}, "second_code": {"method": "Our DFT code repeated the stable states in r²SCAN+rVV10 as single points on VASP's structures and spins, with its own PAW files and its own energies of the elements. It then searched each for a lower electronic state, with the spin free and the atoms held. The structures, the band edges, any change in a larger supercell and any hydrogen-like estimate are taken from the first calculation, so those aren't checked.", "levels_above_valence_band": {"(+2/0)": {"VASP_eV": 0.27, "dft_eV": 0.25, "difference_as_percent_of_the_gap": -1.0}}, "search_by_charge": {"+2": "It found no state more than 0.05 eV lower.", "0": "It found no state more than 0.05 eV lower.", "−1": "It found no state more than 0.05 eV lower.", "−2": "It found no state more than 0.05 eV lower."}}}, "HSE06": {"method": {"name": "HSE06 supercell at one k-point, with the atoms relaxed from where r²SCAN+rVV10 left them after a search in PBEsol, and corrected for its size, with r²SCAN+rVV10's changes of energy in a larger supercell of 108 atoms at four k-points", "program": "Our DFT code, after the semilocal runs in VASP 6.6.1, with our own scripts for the search, the relaxations and the size correction", "known_error": "As it's run here, against 18 measured levels of s and p elements on a site (13 in Si or Ge), this method was 0.08 eV off on average, or 9% of the gap (36% at worst), and mostly too high, where guessing mid-gap is 32% off. That passed our mark. The tests of the method as it's run here weren't blind: the calculation, and our rules for which values count, were refined after results on those cases had been seen, though nothing was fitted to them."}, "values": {"host_band_gap_eV": 1.86, "stable_charges": null, "transition_levels": [{"charges": "+2/0", "above_valence_band_eV": 0.35, "below_conduction_band_eV": 1.51}, {"charges": "0/-2", "above_valence_band_eV": null, "below_conduction_band_eV": null}]}}, "DD-RSH-CAM": {"method": {"name": "DD-RSH-CAM supercell at one k-point, with the atoms relaxed from where r²SCAN+rVV10 left them after a search in PBEsol, and corrected for its size, with r²SCAN+rVV10's changes of energy in a larger supercell of 108 atoms at four k-points", "program": "Our DFT code, after the semilocal runs in VASP 6.6.1, with our own scripts for the search, the relaxations and the size correction", "known_error": "As it's run here, against 16 measured levels of s and p elements on a site (13 in Si or Ge), this method was 0.10 eV off on average, or 10% of the gap (42% at worst), and mostly too high, where guessing mid-gap is 31% off. That passed our mark. It gave no value for 2 more. The tests of the method as it's run here weren't blind: the calculation, and our rules for which values count, were refined after results on those cases had been seen, though nothing was fitted to them."}, "values": {"host_band_gap_eV": 2.07, "stable_charges": null, "transition_levels": [{"charges": "+2/0", "above_valence_band_eV": 0.49, "below_conduction_band_eV": 1.58}, {"charges": "0/-2", "above_valence_band_eV": null, "below_conduction_band_eV": null}]}}}, "explaining_quantities": {"about": "These are for the first supercell, and the charges that came out stable, except those whose energy is only an estimate. Each functional relaxes from the last one's structure, and stops once it's predicted to gain under 8 meV more (16 in r²SCAN, after its first step), so distances may be a few hundredths of an Å off its own minimum, or still the last one's. One k-point can split bonds that should be equal, by as much as 6% for a soft centre in a narrow gap, and so a splitting of that size doesn't show a real distortion. A guest's move off its site may be false too. Orbitals are Kohn–Sham ones at the supercell's one k-point, which misses the band edges, and count from that functional's own valence-band top with no correction for the cell's charge, so they aren't transition levels. The nearest atoms needn't all be bonded.", "host_band_edges_on_r²SCAN+rVV10's_structure_with_the_mean_potentials_aligned": {"r²SCAN+rVV10": {"valence_band_top_eV": 0.0, "conduction_band_bottom_eV": 1.35}, "HSE06": {"valence_band_top_eV": -0.3, "conduction_band_bottom_eV": 1.55}}, "host_static_permittivity_in_r²SCAN_principal_values": [5.4, 35.5, 35.5], "r²SCAN+rVV10": {"moments_and_shares": "within VASP's atomic spheres", "nearest_atoms_of_the_replaced_atom_Å": {"S": [2.54, 2.54, 2.54, 2.54, 2.54, 2.54]}, "by_charge": {"+2": {"is_settled": false, "nearest_atoms_Å": {"S": [3.08, 3.09, 3.11, 3.22, 3.24, 3.25, 3.51, 3.58]}, "guest_off_its_site_Å": 1.96, "largest_move_of_a_host_atom_Å": 1.04, "the_cell's_moment_μB": 0, "highest_filled_orbital": {"eV": -0.38, "percent_on_the_guest": 0}, "lowest_empty_orbital": {"eV": 1.53, "percent_on_the_guest": 2}}, "0": {"is_settled": false, "nearest_atoms_Å": {"S": [2.88, 2.91, 2.95, 3.2, 3.29, 3.43, 3.53]}, "guest_off_its_site_Å": 1.78, "largest_move_of_a_host_atom_Å": 1.12, "the_cell's_moment_μB": 0, "highest_filled_orbital": {"eV": 0.11, "percent_on_the_guest": 2}, "lowest_empty_orbital": {"eV": 1.49, "percent_on_the_guest": 0}}, "-1": {"is_settled": false, "nearest_atoms_Å": {"S": [2.79, 2.8, 2.81, 3.27, 3.36, 3.44]}, "guest_off_its_site_Å": 1.5, "largest_move_of_a_host_atom_Å": 0.79, "the_cell's_moment_μB": 1, "moment_on_the_guest_μB": 0.03, "highest_filled_orbital": {"eV": 0.55, "percent_on_the_guest": 4}, "lowest_empty_orbital": {"percent_on_the_guest": 5}}, "-2": {"is_settled": false, "nearest_atoms_Å": {"S": [2.75, 2.77, 2.8, 3.29, 3.3, 3.33]}, "guest_off_its_site_Å": 1.35, "largest_move_of_a_host_atom_Å": 0.69, "the_cell's_moment_μB": 0, "highest_filled_orbital": {"eV": 0.87, "percent_on_the_guest": 5}, "lowest_empty_orbital": {"eV": 1.32, "percent_on_the_guest": 0}}}}, "HSE06": {"moments_and_shares": "Hirshfeld's and Voronoi's, in our DFT code", "nearest_atoms_of_the_replaced_atom_Å": {"S": [2.54, 2.54, 2.54, 2.54, 2.54, 2.54]}, "by_charge": {"+2": {"is_settled": false, "nearest_atoms_Å": {"S": [3.08, 3.08, 3.12, 3.2, 3.21, 3.22, 3.51, 3.58]}, "guest_off_its_site_Å": 1.99, "largest_move_of_a_host_atom_Å": 1.03, "the_cell's_moment_μB": 0, "highest_filled_orbital": {"eV": -0.4, "percent_on_the_guest": 0}, "lowest_empty_orbital": {"eV": 2.12, "percent_on_the_guest": 2}}, "0": {"is_settled": false, "nearest_atoms_Å": {"S": [2.87, 2.91, 2.95, 3.17, 3.29, 3.43, 3.53]}, "guest_off_its_site_Å": 1.77, "largest_move_of_a_host_atom_Å": 1.12, "the_cell's_moment_μB": 0, "highest_filled_orbital": {"eV": 0.1, "percent_on_the_guest": 2}, "lowest_empty_orbital": {"eV": 2.01, "percent_on_the_guest": 0}}, "-2": {"is_settled": false, "nearest_atoms_Å": {"S": [2.77, 2.77, 2.77, 3.26, 3.27, 3.28]}, "guest_off_its_site_Å": 1.28, "largest_move_of_a_host_atom_Å": 0.68, "the_cell's_moment_μB": 0, "highest_filled_orbital": {"eV": 0.88, "percent_on_the_guest": 5}, "lowest_empty_orbital": {"eV": 1.83, "percent_on_the_guest": 0}}}}, "DD-RSH-CAM": {"moments_and_shares": "Hirshfeld's and Voronoi's, in our DFT code", "nearest_atoms_of_the_replaced_atom_Å": {"S": [2.54, 2.54, 2.54, 2.54, 2.54, 2.54]}, "by_charge": {"+2": {"is_settled": false, "nearest_atoms_Å": {"S": [3.08, 3.1, 3.12, 3.19, 3.21, 3.22, 3.51, 3.58]}, "guest_off_its_site_Å": 2.0, "largest_move_of_a_host_atom_Å": 1.03, "the_cell's_moment_μB": 0, "highest_filled_orbital": {"eV": -0.4, "percent_on_the_guest": 0}, "lowest_empty_orbital": {"eV": 2.34, "percent_on_the_guest": 2}}, "0": {"is_settled": false, "nearest_atoms_Å": {"S": [2.87, 2.91, 2.95, 3.17, 3.28, 3.42, 3.53]}, "guest_off_its_site_Å": 1.78, "largest_move_of_a_host_atom_Å": 1.12, "the_cell's_moment_μB": 0, "highest_filled_orbital": {"eV": 0.11, "percent_on_the_guest": 2}, "lowest_empty_orbital": {"eV": 2.22, "percent_on_the_guest": 0}}, "-2": {"is_settled": false, "nearest_atoms_Å": {"S": [2.76, 2.77, 2.77, 3.27, 3.29, 3.31]}, "guest_off_its_site_Å": 1.32, "largest_move_of_a_host_atom_Å": 0.68, "the_cell's_moment_μB": 0, "highest_filled_orbital": {"eV": 0.89, "percent_on_the_guest": 5}, "lowest_empty_orbital": {"eV": 2.04, "percent_on_the_guest": 0}}}}}, "structure": {"host": {"relaxed_in": "r²SCAN+rVV10", "relaxed_by": "our DFT code", "cell": {"a": 3.63, "c": 5.88}, "sites": [["Hf", "1a", 0, 0, 0], ["S", "2d", "1/3", "2/3", 0.2446]], "starting_structure": "a calculated one from the Materials Project"}, "defect_in_r²SCAN+rVV10": {"supercell_vectors_Å": [[10.891, 0.0, 0.0], [5.446, 9.432, 0.0], [0.0, 0.0, 11.76]], "the_16_nearest_atoms_from_the_guest_by_charge_Å": {"+2, not settled": [["S", 2.83, 1.11, 0.48], ["S", -2.68, 1.49, 0.41], ["S", 0.34, -3.05, 0.52], ["S", -0.03, 2.05, -2.49], ["S", 1.76, -1.05, -2.5], ["S", -1.82, -1.04, -2.49], ["S", 0.1, 1.72, 3.06], ["S", -1.52, -1.03, 3.08], ["Hf", -1.64, 2.97, 2.13], ["Hf", -3.47, -0.15, 2.1], ["Hf", -0.03, -0.01, -4.08], ["S", 1.76, -1.06, 3.57], ["S", 0.01, 4.09, 0.6], ["Hf", 1.91, 3.1, 2.11], ["S", -3.59, -2.16, 0.59], ["Hf", -1.81, -3.27, 2.11]], "0, not settled": [["S", -0.13, -2.87, 0.2], ["S", -2.76, 0.91, 0.2], ["S", 2.82, 0.87, 0.19], ["S", -0.08, 1.53, 2.82], ["S", -0.1, 1.84, -2.72], ["S", 1.68, -1.27, -2.71], ["S", -1.9, -1.27, -2.7], ["S", 1.56, -1.36, 3.16], ["S", -0.09, 3.81, 0.36], ["Hf", -1.98, 2.75, 1.83], ["Hf", 1.76, 2.88, 1.93], ["S", -1.85, -1.33, 3.16], ["Hf", 3.49, -0.47, 2.19], ["Hf", -3.67, -0.43, 2.0], ["Hf", 1.66, -3.43, 1.82], ["Hf", -0.11, -0.25, -4.24]], "-1, not settled": [["S", -2.47, -1.28, 0.09], ["S", 2.52, -1.23, 0.1], ["S", 0.08, 2.81, 0.12], ["S", 0.04, -1.85, -2.7], ["S", -1.65, 1.06, -2.73], ["S", 1.76, 1.08, -2.76], ["S", 0.05, -2.0, 2.96], ["S", -1.75, 1.13, 2.95], ["S", 1.85, 1.13, 2.95], ["Hf", -1.79, -3.05, -1.62], ["Hf", 1.88, -3.01, -1.58], ["Hf", -3.59, 0.12, -1.65], ["Hf", -1.73, 3.21, -1.54], ["Hf", 3.66, 0.13, -1.61], ["Hf", 1.85, 3.2, -1.55], ["S", 0.04, -4.06, -0.1]], "-2, not settled": [["S", -2.38, -1.35, 0.25], ["S", 2.41, -1.34, 0.25], ["S", 0.03, 2.79, 0.23], ["S", 0.02, -1.98, -2.63], ["S", -1.72, 1.03, -2.62], ["S", 1.76, 1.03, -2.64], ["S", 0.02, -2.06, 3.1], ["S", -1.78, 1.07, 3.11], ["S", 1.83, 1.07, 3.1], ["Hf", -1.8, -3.08, -1.43], ["Hf", 1.83, -3.07, -1.42], ["Hf", -3.59, 0.01, -1.42], ["Hf", 3.62, 0.02, -1.42], ["Hf", -1.77, 3.16, -1.43], ["Hf", 1.82, 3.16, -1.43], ["S", 0.02, -4.15, 0.06]]}}}, "notes": {"on all the methods": ["Charges from +2 to −2 were calculated, in a supercell of 54 atoms whose images lie 10.9 Å apart. There, at one mean-value k-point, away from Γ, VASP relaxed 62 defect structures with PBEsol, and then, with r²SCAN+rVV10, the best at each charge that the defect held. A relaxation stops, often at its first step in the second functional, once it is predicted to gain under 4 meV more in the first or 8 meV in the second (16 after its first step), and that gain is counted. One that runs out of steps may have up to 50 meV left. The size correction (after Kumagai and Oba) uses a static permittivity of 5 to 36 by axis. Of the structures in PBEsol, 36 began from random distortions, at charges of +2, +1, 0, −1 and −2. Where PBEsol left other forms near the best there, the lowest few were relaxed in r²SCAN+rVV10 too. Last, five in PBEsol began from the best structure of a nearby charge. That stage found no clearly lower state that is counted. Since the first supercell's size can decide between close structures, six more of them, at charges of +2, +1 and 0, were relaxed in r²SCAN+rVV10 in a larger one too. No clearly lower state came of that.", "At a charge of +2 it has moved so far that it is really an interstitial beside a vacancy.", "This Ba has no valence electron left to give once the defect's charge is −2, so at 0 and +2 the further holes are on the host's atoms.", "Only the nearest neighbours are listed, so longer bonds may be left out.", "Every value leaves out spin–orbit coupling, which in r²SCAN+rVV10 hardly changes the host's gap.", "The host was relaxed with its symmetry kept. On a coarser k-mesh that both codes took, VASP's gap with the supercell's PAW files differs from our DFT code's in HSE06 by −0.019 eV (−1.0%), and in DD-RSH-CAM by −0.070 eV (−3.4%). The conduction-band bottom is set by our DFT code's gap, so depths below it from VASP's cells would change by as much against VASP's own.", "DD-RSH-CAM's share of exact exchange comes from the electronic permittivity in r²SCAN, and wasn't made self-consistent. Fitted to the screening in the random-phase approximation on r²SCAN's bands, its inverse range is 1.31 Å⁻¹.", "The search can still miss a lower structure. In 91 settled defects of a random sample, twelve further random starting structures at each charge that they held lowered the least energy at some Fermi level by over 0.1 eV in 11, in r²SCAN's first supercell. The median of those falls was 0.4 eV (17% of the gap), and the largest 1.9 eV. Counting unstable charges too, 27 of 424 states fell by over 0.1 eV. This record's values include no such further random structures.", "To scale any error here, 0.1 eV is 5.4% of this crystal's gap in HSE06. The tests and other runs of ours that the methods' notes cite mostly used earlier builds of the programs."], "on r²SCAN+rVV10": ["Aligned by the mean electrostatic potential, HSE06's valence-band top lies 0.30 eV below r²SCAN+rVV10's, and its conduction-band bottom 0.20 eV above r²SCAN+rVV10's, whose gap is 1.35 eV with the supercell's settings. Unless it is said below, a deep level stays put while those edges move, so its depth changes by that edge's shift.", "With r²SCAN+rVV10, VASP also relaxed the states that are stable or nearly so in a larger supercell, of 108 atoms whose images lie 13.9 Å apart, and corrected them likewise. That changed their energies by +1.12 eV at +2, +0.65 eV at +1, +0.40 eV at 0 and −1.49 eV at −2. In that cell they and the perfect crystal were last relaxed with four k-points in place of one, which by itself changed their energies by up to 0.02 eV, except that a state with a trapped or a widely spread carrier kept one, and takes that change from a state without it. One more state was run in that cell, but at a charge of −1, a carrier that was held in the first cell didn't stay localised there by our test, which can be too strict, so its energy is less sure. The results include those changes, while the structures and the relaxation that follows a capture are the first cell's. Any other charge takes the change of the nearest one that was repeated. Counting from the valence-band top, the first cell alone gave (+2/0) at 0.63 eV; (0/−1) at 1.46 eV; (−1/−2) at 1.60 eV. Not all of that is settled. A still larger cell might move (+2/0), (0/−1), (−1/−2) and the formation energy by up to as much again, either way. For the charge −2 the larger cell seems to have fallen into a lower form. Relaxed again in r²SCAN+rVV10 from DD-RSH-CAM's structure, the first cell reaches a like one, 0.39 eV below its earlier state. So at that charge r²SCAN+rVV10's structure, orbitals and any capture are that form's, as are any single points on it, while its energy is still the larger cell's.", "The level (+2/0) takes more than one electron at once (negative U), and there the charge +1 lies 0.37 eV higher. It isn't clear whether one of its orbitals shifts with a band edge from r²SCAN to HSE06, which leaves its level (−1/−2) unsettled.", "At a charge of −2, it has 6 S at 2.75 to 3.33 Å, where Hf had 6 S at 2.54 Å, and lies 1.3 Å off the site. At a charge of −1, with one unpaired electron and 64% of the atoms' spin on three S, it has 5 S at 2.79 to 3.36 Å, where Hf had 6 S at 2.54 Å (of which 1 S is now 3.44 Å away), and lies 1.5 Å off the site, and 3 S atoms have moved 0.7 to 0.8 Å away from the defect's site. At a charge of 0, it has 6 S at 2.88 to 3.43 Å, where Hf had 6 S at 2.54 Å (of which 2 S are now 3.78 to 3.90 Å away), and lies 1.8 Å off the site, and 2 S atoms have moved 0.9 to 1.1 Å away from the defect's site, and two S have formed a bond of 2.12 Å. At a charge of +2, it has 8 S at 3.08 to 3.58 Å, where Hf had 6 S at 2.54 Å (of which 1 S is now 4.12 Å away), and lies 2.0 Å off the site, and 3 S atoms have moved 1.0 Å away from the defect's site, and two S have formed a bond of 2.09 Å.", "At a charge of −1 the defect can capture an electron from the conduction-band bottom, which frees 1.20 eV. Its luminescence isn't settled, since its level (−1/−2) turns on whether one of its orbitals moves with a band edge, which is in doubt, so these numbers are only for information. The atoms then move, by 3.3 amu^½ Å in mass-weighted distance, and give 0.33 eV to phonons, so the emission peaks at 0.87 eV. Of that relaxation, 0.14 eV is the correction for the cell's size, mostly for the ions' polarisation beyond it. The motion and its forces are only those within the cell. By the forces that set off that motion, the phonons' mean energy is 28 meV, and so the Huang–Rhys factor is 12. That makes the band 0.23 eV wide at half its height in the cold, and 0.32 eV at 300 K. The two states' parabolas cross 0.58 eV up, which is the classical barrier to capture without light. Any error in HSE06's gap passes into these energies.", "That near the valence-band top, and at so high a charge, (+2/0) may not lie in the gap at all, given the error of the correction for the cell's size. No sure result came of the search for a distortion that traps a hole at a charge of −2, so a lower state at a charge of −1 may have been missed.", "These further numbers aren't settled. At a charge of −1 the search for a trapped hole found one that is bound by 1.24 eV, but its level reached the gap's other edge, where this method can't follow it. The distortion that traps the hole costs 0.34 eV, so that its light would peak at 0.27 eV.", "At a charge of −1 the larger supercell gave no usable energy for its lowest state, so that charge's energy and levels aren't settled. That charge may be the lowest in mid-gap, so the energy there isn't settled.", "These numbers aren't settled, and are only for information. The charges that came out stable are +2, 0, −1 and −2. With the Fermi level at the valence-band top, the formation energy came out at 4.04 eV at a charge of −1 and 4.69 eV at −2. Counted from the valence-band top, the runs put the level (0/−1) at 0.52 eV and the level (−1/−2) at 0.65 eV. In mid-gap the formation energy came out at 2.84 eV.", "The level (+2/0) lies inside r²SCAN's own valence band, and would leave the gap if it moved with that edge to HSE06's.", "The chemical potentials rest on energies at 0 K in r²SCAN+rVV10, by our DFT code, of the elements, the host and any competing phases, each relaxed within its symmetry and searched for lower magnetic states in small cells. Those phases were picked from lists of known and predicted crystals by earlier calculations and learned potentials' estimates, so one may have been missed. Unmeasured cells that seem to be only the host with a little of the guest weren't counted.", "At a charge of +2 and +1 the larger supercell changed the energy by far more than is usual, so the two cells may have relaxed to different structures, and the energies and levels there are less sure."], "on HSE06": ["Our DFT code then relaxed the perfect cell and five of the defect's structures in HSE06, on the same lattice but without dispersion forces. The perfect cell's atoms moved by up to 0.01 Å, which gained 0.01 eV, and the defect's structures were given the same moves beforehand. The valence-band top and the gap of 1.86 eV are HSE06's by our DFT code for the crystal's own cell, whose atoms were relaxed likewise, but on a k-mesh and with its symmetry kept. That widened the gap by 0.01 eV.", "The study in r²SCAN has these doubts. At a charge of −1 the larger supercell gave no usable energy for its lowest state, so that charge's energy and levels aren't settled. That charge may be the lowest in mid-gap, so the energy there isn't settled. The hybrid started only from its structures, so a level beside a charge of −1 isn't settled here either.", "At each structure's end our DFT code searched for a lower electronic state, with the net spin free. The atoms were held in that search, so it can miss a state that is lower only once they have moved. For the states that count it found none more than 0.03 eV lower.", "With r²SCAN+rVV10, VASP also relaxed the states that are stable or nearly so in a larger supercell, of 108 atoms whose images lie 13.9 Å apart, and corrected them likewise. That changed their energies by +1.12 eV at +2, +0.65 eV at +1, +0.40 eV at 0 and −1.49 eV at −2. In that cell they and the perfect crystal were last relaxed with four k-points in place of one, which by itself changed their energies by up to 0.02 eV, except that a state with a trapped or a widely spread carrier kept one, and takes that change from a state without it. One more state was run in that cell, but at a charge of −1, a carrier that was held in the first cell didn't stay localised there by our test, which can be too strict, so its energy is less sure. HSE06 wasn't run in that cell, and its energies at those charges are given the same changes. A still larger cell might move a level by up to as much again, either way. Any other charge takes the change of the nearest one that was repeated. An exception is a charge of −2, where HSE06's energy is changed by −1.11 eV instead. There the larger cell seems to have fallen into a lower form that HSE06's cell already has, and whose gain would otherwise count twice. Relaxed in r²SCAN+rVV10 from HSE06's structure, and corrected likewise, the first cell too ends below its earlier energy, by at least the part that is left out.", "As the Fermi level rises through the gap, the defect's charge seems to go from +2 to 0, then −2. (+2/0) lies 0.35 eV above the valence-band top and 1.51 eV below the conduction-band bottom. It takes more than one electron at once (negative U), and there the charge +1 lies 0.20 eV higher. (0/−2) isn't settled, and came out 0.63 eV above the valence-band top and 1.23 eV below the conduction-band bottom. It takes more than one electron at once, but there the charge −1 lies 0.04 eV higher, so near that a negative U isn't shown.", "Counting from the valence-band top, the study from r²SCAN+rVV10's energies, in HSE06's gap of 1.85 eV on r²SCAN's structure, has (+2/0) at 0.27 eV; (0/−1) at 0.52 eV; (−1/−2) at 0.65 eV. Not all of that study's levels are settled.", "At a charge of −2, it has 6 S at 2.77 to 3.28 Å, where Hf had 6 S at 2.55 Å, and lies 1.3 Å off the site. At a charge of 0, it has 6 S at 2.87 to 3.43 Å, where Hf had 6 S at 2.55 Å (of which 2 S are now 3.76 to 3.89 Å away), and lies 1.8 Å off the site, and one S atom has moved 1.1 Å away from the defect's site, and two S have formed a bond of 2.10 Å. At a charge of +2, it has 8 S at 3.08 to 3.58 Å, where Hf had 6 S at 2.55 Å (of which 1 S is now 4.15 Å away), and lies 2.0 Å off the site, and 3 S atoms have moved 1.0 Å away from the defect's site, and two S have formed a bond of 2.08 Å.", "The defect's own relaxation in HSE06 gained 0.02 eV at +2, 0.03 eV at +1, 0.03 eV at 0, 0.04 eV at −1 and 0.40 eV at −2.", "The following capture's numbers are only for information, and aren't settled, since one of its two states isn't counted as stable. At a charge of 0 the defect can capture an electron from the conduction-band bottom, which frees 1.19 eV. Its luminescence isn't settled, since with the atoms held the charge of −1 didn't stay on the defect, so these numbers are only for information. The atoms then move, by 7.6 amu^½ Å in mass-weighted distance, and give 0.30 eV to phonons, so the emission peaks at 0.89 eV. By the forces that set off that motion, the phonons' mean energy is 9 meV, and so the Huang–Rhys factor is 34. That makes the band 0.12 eV wide at half its height in the cold, and 0.30 eV at 300 K. The two states' parabolas cross 0.66 eV up, which is the classical barrier to capture without light. Any error in HSE06's gap passes into these energies. This capture is at the level (0/−1), 0.67 eV above the valence-band top and 1.19 eV below the conduction-band bottom. That isn't among the levels above, since the state at a charge of −1 misses being stable by 0.04 eV where it comes nearest. In that state, with one unpaired electron and 69% of the atoms' spin on three S, it has 5 S at 2.80 to 3.36 Å, where Hf had 6 S at 2.55 Å (of which 1 S is now 3.44 Å away), and lies 1.5 Å off the site, and 3 S atoms have moved 0.6 to 0.8 Å away from the defect's site.", "No sure result came of the search for a distortion that traps a hole at a charge of −2, so a lower state at a charge of −1 may have been missed.", "At a charge of +2, +1 and −2 the larger supercell changed the energy by far more than is usual, so the two cells may have relaxed to different structures, and the energies and levels there are less sure."], "on DD-RSH-CAM": ["Our DFT code then relaxed the perfect cell and five of the defect's structures in DD-RSH-CAM, on the same lattice but without dispersion forces. The perfect cell's atoms moved by up to 0.01 Å, which gained 0.02 eV, and the defect's structures were given the same moves beforehand. The valence-band top and the gap of 2.07 eV are DD-RSH-CAM's by our DFT code for the crystal's own cell, whose atoms were relaxed likewise, but on a k-mesh and with its symmetry kept. That hardly changed the gap. DD-RSH-CAM's share of exact exchange falls from 100% at short range to 13% at long range, which is the inverse of the crystal's electronic permittivity, and is half way between at 0.4 Å. Where a band edge is made of d levels whose shell isn't full, DD-RSH-CAM's gap can be far too wide: by 1 to 3 eV in the monoxides from MnO to NiO (Liu et al., 2020, J. Phys.: Condens. Matter 32, 015502). In our tests it is 0.7 eV too wide in TiO₂, whose shell is empty, and in LiCoO₂, whose cobalt has no moment, it is 6.5 eV where HSE06 gives 4.2.", "The study in r²SCAN has these doubts. At a charge of −1 the larger supercell gave no usable energy for its lowest state, so that charge's energy and levels aren't settled. That charge may be the lowest in mid-gap, so the energy there isn't settled. The hybrid started only from its structures, so a level beside a charge of −1 isn't settled here either.", "At each structure's end our DFT code searched for a lower electronic state, with the net spin free. The atoms were held in that search, so it can miss a state that is lower only once they have moved. For the states that count it found none more than 0.03 eV lower.", "With r²SCAN+rVV10, VASP also relaxed the states that are stable or nearly so in a larger supercell, of 108 atoms whose images lie 13.9 Å apart, and corrected them likewise. That changed their energies by +1.12 eV at +2, +0.65 eV at +1, +0.40 eV at 0 and −1.49 eV at −2. In that cell they and the perfect crystal were last relaxed with four k-points in place of one, which by itself changed their energies by up to 0.02 eV, except that a state with a trapped or a widely spread carrier kept one, and takes that change from a state without it. One more state was run in that cell, but at a charge of −1, a carrier that was held in the first cell didn't stay localised there by our test, which can be too strict, so its energy is less sure. DD-RSH-CAM wasn't run in that cell, and its energies at those charges are given the same changes. A still larger cell might move a level by up to as much again, either way. Any other charge takes the change of the nearest one that was repeated. An exception is a charge of −2, where DD-RSH-CAM's energy is changed by −1.11 eV instead. There the larger cell seems to have fallen into a lower form that DD-RSH-CAM's cell already has, and whose gain would otherwise count twice. Relaxed in r²SCAN+rVV10 from DD-RSH-CAM's structure, and corrected likewise, the first cell too ends below its earlier energy, by at least the part that is left out.", "As the Fermi level rises through the gap, the defect's charge seems to go from +2 to 0, then −2. (+2/0) lies 0.49 eV above the valence-band top and 1.58 eV below the conduction-band bottom. It takes more than one electron at once (negative U), and there the charge +1 lies 0.20 eV higher. (0/−2) isn't settled, and came out 0.77 eV above the valence-band top and 1.29 eV below the conduction-band bottom. It takes more than one electron at once, but there the charge −1 lies 0.03 eV higher, so near that a negative U isn't shown.", "Counting from the valence-band top, the study from r²SCAN+rVV10's energies, in HSE06's gap of 1.9 eV, has (+2/0) at 0.27 eV; (0/−1) at 0.52 eV; (−1/−2) at 0.65 eV. That puts (+2/0) 1.58 eV, (0/−1) 1.34 eV and (−1/−2) 1.20 eV below HSE06's conduction-band bottom. Not all of that study's levels are settled.", "At a charge of −2, it has 6 S at 2.76 to 3.31 Å, where Hf had 6 S at 2.55 Å, and lies 1.3 Å off the site. At a charge of 0, it has 6 S at 2.87 to 3.42 Å, where Hf had 6 S at 2.55 Å (of which 2 S are now 3.77 to 3.89 Å away), and lies 1.8 Å off the site, and 2 S atoms have moved 0.8 to 1.1 Å away from the defect's site, and two S have formed a bond of 2.10 Å. At a charge of +2, it has 8 S at 3.08 to 3.58 Å, where Hf had 6 S at 2.55 Å (of which 1 S is now 4.15 Å away), and lies 2.0 Å off the site, and 3 S atoms have moved 1.0 Å away from the defect's site, and two S have formed a bond of 2.08 Å.", "The defect's own relaxation in DD-RSH-CAM gained 0.02 eV at +2, 0.03 eV at +1, 0.02 eV at 0, 0.04 eV at −1 and 0.41 eV at −2.", "The following capture's numbers are only for information, and aren't settled, since one of its two states isn't counted as stable. At a charge of 0 the defect can capture an electron from the conduction-band bottom, which frees 1.26 eV. Its luminescence isn't settled, since with the atoms held the charge of −1 didn't stay on the defect, so these numbers are only for information. The atoms then move, by 7.6 amu^½ Å in mass-weighted distance, and give 0.26 eV to phonons, so the emission peaks at 1.00 eV. By the forces that set off that motion, the phonons' mean energy is 9 meV, and so the Huang–Rhys factor is 28. That makes the band 0.12 eV wide at half its height in the cold, and 0.28 eV at 300 K. The two states' parabolas cross 0.95 eV up, which is the classical barrier to capture without light. Any error in DD-RSH-CAM's gap passes into these energies. This capture is at the level (0/−1), 0.80 eV above the valence-band top and 1.26 eV below the conduction-band bottom. That isn't among the levels above, since the state at a charge of −1 misses being stable by 0.03 eV where it comes nearest. In that state, with one unpaired electron and 70% of the atoms' spin on three S, it has 5 S at 2.80 to 3.35 Å, where Hf had 6 S at 2.55 Å (of which 1 S is now 3.44 Å away), and lies 1.5 Å off the site, and 3 S atoms have moved 0.6 to 0.8 Å away from the defect's site.", "No sure result came of the search for a distortion that traps a hole at a charge of −2, so a lower state at a charge of −1 may have been missed.", "At a charge of +2, +1 and −2 the larger supercell changed the energy by far more than is usual, so the two cells may have relaxed to different structures, and the energies and levels there are less sure."]}, "run_times": ["HSE06 single point, with a search for lower states, in our DFT code, 2 runs (54 atoms): 207 to 342 s each on 8 vCPUs (AMD EPYC, Intel Xeon).", "HSE06 relaxation, with a search for lower states, in our DFT code, 7 runs (54 atoms): 173 to 2,812 s each on 8 vCPUs (AMD EPYC, Intel Xeon).", "HSE06 band edges of the host in our DFT code (3 atoms): 7 s on 16 vCPUs (AMD EPYC).", "HSE06 relaxation of the host's own cell in our DFT code (3 atoms): 13 s on 8 vCPUs (Intel Xeon).", "HSE06 band edges of the host in our DFT code (3 atoms): 11 s on 8 vCPUs (AMD EPYC).", "DD-RSH-CAM single point, with a search for lower states, in our DFT code, 2 runs (54 atoms): 289 to 932 s each on 8 vCPUs (AMD EPYC, Intel Xeon).", "DD-RSH-CAM relaxation, with a search for lower states, in our DFT code, 7 runs (54 atoms): 166 to 2,279 s each on 8 vCPUs (AMD EPYC, Intel Xeon).", "DD-RSH-CAM band edges of the host in our DFT code (3 atoms): 7 s on 16 vCPUs (AMD EPYC).", "DD-RSH-CAM relaxation of the host's own cell in our DFT code (3 atoms): 11 s on 8 vCPUs (AMD EPYC).", "DD-RSH-CAM band edges of the host in our DFT code (3 atoms): 16 s on 8 vCPUs (Intel Xeon).", "HSE06 single point of a reference in our DFT code, 2 runs (1 to 2 atoms): 9 to 21 s each on 8 vCPUs (AMD EPYC).", "r²SCAN+rVV10 single point, with a search for lower states, in our DFT code, 5 runs (54 atoms): 49 to 132 s each on 8 vCPUs (AMD EPYC, Intel Xeon).", "r²SCAN+rVV10 single point of a reference in our DFT code, 2 runs (1 to 2 atoms): 3 to 22 s each on 8 vCPUs (AMD EPYC, Intel Xeon)."]}